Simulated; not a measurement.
{"formula": "Li3CdGa", "space_group": "P2_1/m", "property": "electric field gradients and quadrupole couplings", "method": {"name": "r²SCAN", "program": "dft", "known_error": "In our tests on 74 crystals, 83 quadrupole couplings of various elements lay typically 10% from the measured ones, and within 25% four times in five, though small ones can be far off."}, "notes": ["The gradients are for atoms at rest. Vzz is the tensor's principal value of largest size. A coupling is the size of eQVzz/h, for the isotope's tabulated quadrupole moment Q (Stone, IAEA, INDC(NDS)-0833, 2021). A site's number counts its element's sites in the structure's order."], "caution": "Some of these results are doubtful; see the notes after them.", "values": {"sites": {"Li1": {"Vzz_1e21_V_per_m2": -0.05, "asymmetry": 0.62, "isotope": "7Li", "quadrupole_coupling_size_MHz": 0.051, "highest_NQR_line_MHz": 0.027}, "Li2": {"Vzz_1e21_V_per_m2": -0.08, "asymmetry": 0.09, "isotope": "7Li", "quadrupole_coupling_size_MHz": 0.077, "highest_NQR_line_MHz": 0.038}, "Li3": {"Vzz_1e21_V_per_m2": 0.02}, "Cd": {"Vzz_1e21_V_per_m2": -4.93, "asymmetry": 0.54}, "Ga": {"Vzz_1e21_V_per_m2": 1.2, "asymmetry": 0.05, "Vzz_axis": "at 86° to its shortest bond (to Li)", "isotope": "69Ga", "quadrupole_coupling_size_MHz": 4.96, "highest_NQR_line_MHz": 2.48}}}, "structure": {"cell": {"a": 5.449, "b": 4.436, "c": 7.015, "beta": 100.99}, "sites": [["Li", "2e", 0.0455, 0.25, 0.3325], ["Li", "2e", 0.2425, 0.25, 0.7485], ["Li", "2e", 0.4358, 0.25, 0.1424], ["Cd", "2e", 0.6593, 0.25, 0.5591], ["Ga", "2e", 0.864, 0.25, 0.9535]], "relaxed_in": "r²SCAN", "starting_structure": "a calculated one from the Alexandria database"}, "ground_state": {"method": "r²SCAN", "program": "dft", "energy_above_hull_meV_per_atom": 12, "magnetic_order": "none"}, "notes_on_the_results": {"notes": ["By Löwdin's projections, Ga's p orbital along the axis of Vzz holds 1.04 electrons, and the two across it 1.00 each on average. These counts move charge from anions to cations, so they compare only between sites with like neighbours, and to about 0.03 electron. In our tests an imbalance of under 0.2 electron followed the gradient poorly.", "At Li1, Li2, Li3 and Cd, a coarser mesh of k-points may change the gradient by up to a quarter, or by 0.04 × 10²¹ V/m² where it is small.", "At Li3 the asymmetry comes out as 0.18, and 7Li's coupling and highest NQR line as 0.018 and 0.009 MHz. Only Vzz is given as a value, and it shows only that the gradient is near zero, since in a metal so small a one may be mostly the k-mesh's noise."]}, "run_times": {"this_property": ["r²SCAN single point with electric field gradients, 2 runs (10 atoms): 19 s (1,120 k-points) and 39 s (2,340 k-points) on 16 vCPUs (Intel Xeon).", "r²SCAN single point (10 atoms, 540 k-points): 15 s on 16 vCPUs (Intel Xeon).", "Together these used 19 vCPU-minutes."]}}